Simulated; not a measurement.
{"formula": "Zn2BeO3", "space_group": "Imm2", "property": "point defect", "of": {"defect": "interstitial H"}, "method": {"name": "HSE06 supercell at one k-point, with the atoms held where r²SCAN left them after a search in PBEsol, and corrected for its size", "program": "VASP 6.6.1, with our DFT code for the band gap and the permittivities, and pydefect 0.10.1 for the correction", "known_error": "Hydrogen's levels were 0.09 eV from measured ones on average in eight semiconductors, though in wide gaps it came out deep where a shallow state is also seen."}, "notes": ["Charges from +1 to −1 were calculated, in a supercell of 96 atoms whose images lie 10.6 Å apart. There, at one mean-value k-point, away from Γ, VASP relaxed 13 defect structures with PBEsol, and then, with r²SCAN, the best at each charge that the defect held. A relaxation stops, often at its first step in the second functional, once it is predicted to gain under 4 meV more in the first or 8 meV in the second, and that gain is counted. One that runs out of steps may have up to 50 meV left. The size correction (after Kumagai and Oba) uses a static permittivity of 8.0 to 10.5 by axis.", "Only its likeliest places were calculated, so a lower one may have been missed. Only the nearest neighbours are listed, so longer bonds may be left out.", "The remaining notes are on the crystal's structure and ground state.", "The gap of an oxide of Zn, Cd, In or tetravalent Sn in r²SCAN is often half the real one."], "caution": "Some of these results are doubtful; see the notes after them.", "structure": {"cell": {"a": 2.985, "b": 9.104, "c": 4.371}, "sites": [["Zn", "4d", 0, 0.3382, 0], ["Be", "2a", 0, 0, 0.0028], ["O", "2b", 0, 0.5, 0.298], ["O", "4d", 0, 0.1483, 0.2114]], "relaxed_in": "r²SCAN", "starting_structure": "a calculated one from the Alexandria database"}, "values": {"host_band_gap_eV": 3.57, "stable_charges": [1, 0], "transition_levels": [{"charges": "+1/0", "above_valence_band_eV": 3.52, "below_conduction_band_eV": 0.06, "kind": "shallow donor"}]}, "ground_state": {"method": "r²SCAN", "program": "our DFT code", "energy_above_hull_meV_per_atom": 64, "magnetic_order": "none"}, "notes_on_the_results": {"notes": ["VASP then ran HSE06 on three of the defect's structures and on the perfect cell, with the atoms held. Those are the states that were stable in r²SCAN or might become so, and the hybrid hasn't tested any other charge. The valence-band top is the perfect cell's highest level, moved by r²SCAN's step from its k-point to the true top, and the gap of 3.6 eV is HSE06's by our DFT code.", "As the Fermi level rises through the gap, the defect's charge goes from +1 to 0. (+1/0) is shallow: no deeper state of its electron was found, and a hydrogen-like model with a calculated band mass of 0.32 free-electron masses binds it by roughly 0.055 eV. No negative state was found to be stable in the gap (though the crossing (+1/−1) lies only 0.18 eV inside the conduction band).", "Counting from the valence-band top, the study from r²SCAN's energies, in the same gap, has (+1/0) shallow, about 0.055 eV from the conduction-band bottom by a hydrogen-like model.", "At a charge of +1, it has 1 O at 0.98 Å.", "In HSE06 some of the charge is in a band at a charge of 0, so that state is left out.", "These further numbers aren't settled. A state at a charge of 0 isn't counted, since some of the charge is in a band. If it is counted, then by HSE06's own states, at +1, 0 and −1, (+1/0) lies 0.23 eV inside the conduction band. The energy of so spread an electron depends on the cell. At its one k-point, the perfect crystal's lowest empty level lies 0.66 eV above the conduction-band bottom, and the electron gains up to 0.14 eV by exchange with itself.", "A shallow level's depth isn't the hybrid's own, since the model takes its mass and permittivity from the study in r²SCAN. HSE06 often makes so wide a gap too narrow, by a few tenths of an eV or, in the widest, by over 2 eV, so levels may lie further from one edge or both than is given, and one just inside the true gap may be missed."]}, "run_times": {"this_property": ["Our DFT code, r²SCAN single point (6 atoms, 144 k-points): 5 s on 4 vCPUs (Intel Xeon 6975P-C).", "Our DFT code, HSE06 single point (6 atoms, 144 k-points): 10 s on 16 vCPUs (AMD EPYC).", "Our DFT code, r²SCAN single point with band energies (6 atoms, 384 k-points, bands at 4 k-points): 4 s on 4 vCPUs (AMD EPYC).", "Our DFT code, r²SCAN DFPT Γ-point phonons, permittivity and Born charges with their ground state (6 atoms, 243 k-points, further k-points of its own for the field's response): 36 s on 4 vCPUs (Intel Xeon 6975P-C).", "pydefect, finite-size charge corrections, 15 runs: 2 to 3 s each on 4 vCPUs (AMD EPYC), summing to 39 s.", "Its runs, timed or not, include those on the perfect crystal, and the semilocal search for the defect's structures."]}}